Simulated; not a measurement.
{"material": "amorphous SiO₂/largely crystalline HfO₂ with an oxide layer of 75% Sn and 25% Mo", "family": "dipole layers between amorphous silica and largely crystalline hafnia", "design": {"dopant": "Sn", "codopant": "Mo", "share": 25}, "added_cations_1e14_per_cm2": {"Mo": 1.81, "Sn": 5.44}, "method": "Learned potentials made this structure. NEP89 quenched the two films, and PET-MAD relaxed them, and then, with every mass set to 25 u, melted the middle of the stack at 5000 K, held it at 3200 K for 4.5 ps, cooled it to 1400 K in 9 ps and then to 100 K, and relaxed it. r²SCAN at 500 eV (PAW, Γ point, dipole correction) then relaxed it for up to 12 steps, towards 0.12 eV/Å. Atoms tagged 0 stayed where the potentials put them, and those tagged 2 moved as one body. The undoped stacks' and crystalline oxides' values were calculated beforehand in the DFT code, with the same PAW files. A threshold shift is the vacuum step of a blank, which is the same stack with a layer of HfO₂, less this stack's.", "check_against_measurements": "This method missed its check: for six elements, differences between mean shifts were 0.32 V off, where 0.25 was allowed and predicting no change gives 0.44. That supports a large change's direction, and not its size. The other quantities are unchecked. No measured shift was compared for Mo. No measured shift was compared for Sn.", "limits": "There is no silicon channel, gate metal or fixed charge, and the layer was put at the interface by hand. The potentials have no explicit long-range electrostatics. PET-MAD's energies favour large dipoles more than r²SCAN's do, so it probably exaggerates differences between layers. The slab's free faces can set its gap. The melt's height is fixed by an assumed volume for each oxide, which the added thickness mostly repeats.", "note": "This is one small glass. Its step scatters from glass to glass by 0.6 to 1.2 V, depending on the layer, so only the mean of many is a prediction. A state's shares are as the DFT code divides it among the atoms, and another division would give other shares.", "zero_of_the_shifts": "The blank only adds HfO₂ to HfO₂, which should shift nothing, yet its vacuum step lies 0.26 ± 0.05 V from that of the stack with no layer, for an unknown cause. So the zero of these shifts is unsure by about that much, and those from the blank were mostly more negative than the measured ones. This layer's mean shift is negative from the blank and positive from the stack with no layer, so the calculation doesn't show which way it moves a threshold.", "threshold_shift_of_all_cells_V": {"mean": -0.128, "standard_error": 0.074, "cells": 120, "mean_from_the_stack_with_no_layer": 0.146}, "r2SCAN": {"vacuum_step_hafnia_less_silica_eV": -1.649, "slab_gap_eV": 2.582, "highest_filled_state_shares": {"O": 0.95, "Si": 0.0, "Hf": 0.05, "Sn": 0.0, "Mo": 0.0}, "lowest_empty_state_shares": {"O": 0.37, "Si": 0.01, "Hf": 0.01, "Sn": 0.01, "Mo": 0.59}, "threshold_shift_V": 0.105, "largest_force_left_eV_per_angstrom": 0.067, "dopants": {"Mo": {"effective_coordination_number": 3.83, "oxygen_bond_angstrom": 1.786, "share_of_its_oxygens_on_Si": 0.25, "share_of_its_oxygens_on_Hf": 0.25}, "Sn": {"effective_coordination_number": 4.99, "oxygen_bond_angstrom": 2.022, "share_of_its_oxygens_on_Si": 0.25, "share_of_its_oxygens_on_Hf": 0.54}}, "Si_O_Si_bridges": 44, "oxygens_on_one_Si": 8, "O_O_bonds": 0}, "structure_from_the_learned_potentials": {"cell_angstrom": [10.5, 10.5, 30.0], "elements": "O Si Si Si O O O Si O O O O O O O Si O O Si Si O O Si O O Si O O Si O Si O Si O Si O O O Si O O O O O Si Si O O O Si O O O O Si O O Si O O O O O Si O Si O Si Si Si O O O O O Hf O Hf O O Hf Hf Hf Hf Hf O O O Hf O O O O Hf O Hf O O O O O O O O O O O O O Hf O Hf Hf O Hf Hf O O O O Hf Hf O O O Hf O O Hf O Hf Hf Hf O O O Hf O O O O Hf O O O Sn Sn O Mo O O Sn Sn O O O O Sn O O Sn O O O O O O O O Mo", "tags": "11101010011010101100010010001110100001111110111101101010100001010011101011112111111121212122222122121222122212212221111121112221112222112212212111111111111111111111111111", "positions_angstrom": [[9.236, 0.494, 11.638], [5.903, 9.427, 10.345], [3.035, 8.48, 10.998], [6.634, 8.382, 7.6], [5.04, 0.816, 12.776], [3.826, 2.789, 8.915], [7.048, 9.324, 11.505], [9.465, 2.589, 8.367], [0.504, 2.255, 7.904], [9.737, 8.083, 18.7], [1.766, 8.506, 9.919], [0.215, 10.23, 7.861], [4.576, 8.46, 10.43], [9.564, 5.928, 6.18], [5.317, 0.427, 10.239], [0.152, 10.073, 6.226], [0.488, 2.436, 12.082], [3.578, 2.295, 11.341], [8.408, 1.641, 5.931], [4.251, 2.934, 7.375], [5.741, 6.997, 7.602], [4.421, 9.164, 14.187], [5.97, 5.375, 7.522], [7.142, 5.053, 6.459], [7.038, 5.024, 11.553], [5.689, 0.572, 6.193], [8.088, 7.968, 7.056], [10.138, 7.206, 8.491], [10.292, 1.477, 10.973], [1.49, 4.948, 12.724], [6.027, 4.335, 10.498], [8.391, 1.663, 7.565], [3.306, 3.511, 10.295], [6.766, 9.087, 9.042], [2.854, 0.858, 6.238], [1.548, 0.157, 5.566], [4.211, 0.313, 5.523], [1.023, 0.842, 10.089], [0.228, 7.8, 9.944], [1.793, 5.995, 17.267], [4.413, 4.688, 10.605], [6.465, 2.89, 15.828], [1.739, 3.966, 10.369], [4.683, 4.481, 7.076], [8.678, 9.475, 11.738], [1.436, 6.556, 12.436], [2.863, 7.163, 11.928], [9.382, 2.356, 9.944], [3.076, 2.492, 6.313], [5.05, 1.591, 11.324], [0.482, 6.684, 11.099], [6.43, 4.784, 8.958], [9.539, 8.723, 10.565], [9.149, 4.119, 7.971], [8.381, 5.042, 12.486], [2.651, 0.53, 7.849], [8.902, 9.139, 13.286], [9.586, 7.378, 6.957], [9.504, 0.503, 5.532], [8.792, 3.213, 5.532], [6.974, 1.133, 5.342], [2.983, 9.781, 11.992], [6.045, 9.573, 6.687], [3.785, 10.386, 13.258], [5.433, 1.809, 7.229], [8.686, 4.574, 6.477], [9.639, 4.525, 11.585], [8.966, 4.39, 15.382], [0.687, 4.003, 11.683], [1.196, 0.878, 8.482], [6.126, 2.749, 10.934], [10.424, 8.464, 6.06], [4.904, 9.573, 19.147], [4.981, 3.151, 20.942], [1.286, 2.483, 20.984], [8.397, 6.562, 19.486], [10.169, 1.252, 22.843], [3.062, 3.622, 20.458], [5.333, 7.68, 20.824], [8.352, 2.598, 20.998], [4.959, 1.092, 18.708], [10.16, 3.956, 20.546], [10.282, 9.082, 20.461], [6.611, 9.299, 20.473], [6.669, 5.031, 24.231], [10.13, 5.518, 19.141], [4.92, 8.983, 24.596], [6.392, 0.842, 20.136], [4.921, 7.615, 23.125], [1.472, 4.956, 20.857], [3.165, 3.78, 22.645], [6.669, 6.498, 22.837], [10.172, 3.78, 22.648], [10.169, 5.029, 24.234], [3.167, 1.251, 22.84], [8.19, 1.407, 19.145], [4.916, 3.733, 24.596], [1.422, 8.979, 24.597], [7.092, 8.15, 18.699], [10.168, 6.499, 22.841], [9.967, 2.453, 19.075], [1.421, 3.732, 24.608], [1.418, 0.922, 24.658], [8.419, 0.926, 24.657], [9.47, 7.73, 15.903], [8.415, 6.177, 24.655], [6.676, 3.778, 22.648], [4.92, 0.924, 24.65], [3.571, 5.456, 19.378], [4.92, 2.364, 23.124], [6.676, 9.028, 22.642], [1.286, 1.609, 18.989], [1.418, 7.614, 23.123], [1.418, 6.176, 24.655], [8.42, 7.616, 23.123], [1.564, 6.329, 19.402], [7.333, 3.256, 18.744], [1.535, 0.893, 17.123], [2.74, 0.723, 14.147], [1.059, 7.617, 20.898], [10.169, 10.276, 24.228], [2.643, 9.436, 17.735], [8.431, 5.15, 20.938], [3.362, 6.68, 14.925], [3.171, 6.5, 22.841], [6.671, 10.279, 24.227], [10.171, 9.028, 22.641], [4.009, 0.424, 16.97], [6.803, 3.975, 20.587], [8.409, 7.857, 20.998], [1.418, 2.367, 23.132], [8.421, 2.368, 23.13], [3.168, 10.276, 24.227], [8.424, 3.734, 24.607], [8.613, 10.234, 20.17], [2.894, 7.868, 18.982], [3.168, 5.028, 24.232], [6.673, 1.25, 22.838], [8.3, 4.187, 13.891], [4.921, 6.176, 24.658], [8.422, 8.982, 24.598], [4.855, 7.277, 18.897], [3.168, 9.028, 22.64], [2.942, 3.532, 15.652], [4.908, 5.782, 16.999], [6.336, 4.364, 17.337], [8.505, 8.932, 17.265], [1.979, 3.542, 18.584], [7.7, 1.604, 16.02], [4.446, 8.277, 16.962], [1.156, 10.093, 19.372], [8.047, 7.781, 14.387], [0.835, 6.868, 15.672], [1.624, 8.587, 16.404], [8.978, 0.395, 17.32], [4.723, 3.214, 17.956], [7.564, 0.707, 14.623], [2.859, 1.622, 15.841], [7.947, 5.152, 16.448], [7.089, 8.763, 15.869], [3.227, 4.56, 17.324], [8.58, 6.555, 12.971], [9.126, 2.802, 15.927], [6.504, 5.616, 19.17], [6.101, 6.869, 14.462], [10.373, 5.126, 15.361], [0.951, 7.322, 13.757], [3.25, 1.588, 19.628], [6.714, 1.021, 17.578], [4.705, 7.674, 15.241]]}, "structure_after_r2SCAN": {"cell_angstrom": [10.5, 10.5, 30.0], "elements": "O Si Si Si O O O Si O O O O O O O Si O O Si Si O O Si O O Si O O Si O Si O Si O Si O O O Si O O O O O Si Si O O O Si O O O O Si O O Si O O O O O Si O Si O Si Si Si O O O O O Hf O Hf O O Hf Hf Hf Hf Hf O O O Hf O O O O Hf O Hf O O O O O O O O O O O O O Hf O Hf Hf O Hf Hf O O O O Hf Hf O O O Hf O O Hf O Hf Hf Hf O O O Hf O O O O Hf O O O Sn Sn O Mo O O Sn Sn O O O O Sn O O Sn O O O O O O O O Mo", "tags": "11101010011010101100010010001110100001111110111101101010100001010011101011112111111121212122222122121222122212212221111121112221112222112212212111111111111111111111111111", "positions_angstrom": [[9.243, 0.505, 11.642], [5.895, 9.424, 10.33], [3.041, 8.458, 10.92], [6.634, 8.382, 7.6], [5.028, 0.812, 12.751], [3.826, 2.789, 8.915], [7.039, 9.331, 11.493], [9.465, 2.589, 8.367], [0.504, 2.255, 7.904], [9.653, 8.157, 18.485], [1.768, 8.502, 9.856], [0.215, 10.23, 7.861], [4.588, 8.433, 10.38], [9.564, 5.928, 6.18], [5.289, 0.417, 10.224], [0.152, 10.073, 6.226], [0.489, 2.457, 12.067], [3.57, 2.299, 11.332], [8.408, 1.641, 5.931], [4.251, 2.934, 7.375], [5.741, 6.997, 7.602], [4.378, 9.139, 14.082], [5.97, 5.375, 7.522], [7.142, 5.053, 6.459], [7.026, 5.032, 11.517], [5.689, 0.572, 6.193], [8.088, 7.968, 7.056], [10.138, 7.206, 8.491], [10.295, 1.483, 10.968], [1.466, 4.967, 12.689], [6.015, 4.329, 10.48], [8.391, 1.663, 7.565], [3.305, 3.514, 10.285], [6.766, 9.087, 9.042], [2.854, 0.858, 6.238], [1.548, 0.157, 5.566], [4.211, 0.313, 5.523], [1.021, 0.838, 10.088], [0.228, 7.821, 9.908], [1.747, 6.062, 17.065], [4.408, 4.687, 10.606], [6.41, 2.967, 15.572], [1.743, 3.971, 10.342], [4.683, 4.481, 7.076], [8.675, 9.492, 11.706], [1.432, 6.564, 12.351], [2.869, 7.14, 11.846], [9.378, 2.352, 9.941], [3.076, 2.492, 6.313], [5.038, 1.59, 11.302], [0.479, 6.675, 11.026], [6.43, 4.784, 8.958], [9.546, 8.741, 10.543], [9.149, 4.119, 7.971], [8.391, 5.034, 12.397], [2.651, 0.53, 7.849], [8.89, 9.131, 13.248], [9.586, 7.378, 6.957], [9.504, 0.503, 5.532], [8.792, 3.213, 5.532], [6.974, 1.133, 5.342], [2.984, 9.768, 11.889], [6.045, 9.573, 6.687], [3.758, 10.371, 13.165], [5.433, 1.809, 7.229], [8.686, 4.574, 6.477], [9.643, 4.529, 11.496], [8.952, 4.418, 15.273], [0.686, 4.013, 11.636], [1.196, 0.878, 8.482], [6.116, 2.744, 10.918], [10.424, 8.464, 6.06], [4.817, 9.658, 18.944], [4.9, 3.205, 20.685], [1.201, 2.56, 20.733], [8.314, 6.624, 19.244], [10.078, 1.328, 22.592], [2.984, 3.686, 20.217], [5.239, 7.751, 20.603], [8.263, 2.678, 20.75], [4.888, 1.172, 18.494], [10.079, 4.033, 20.306], [10.197, 9.159, 20.224], [6.534, 9.379, 20.241], [6.578, 5.107, 23.98], [10.058, 5.592, 18.908], [4.829, 9.059, 24.345], [6.331, 0.919, 19.898], [4.829, 7.691, 22.874], [1.396, 5.024, 20.624], [3.073, 3.857, 22.394], [6.577, 6.575, 22.586], [10.081, 3.856, 22.398], [10.077, 5.106, 23.983], [3.075, 1.327, 22.589], [8.131, 1.472, 18.91], [4.825, 3.81, 24.345], [1.33, 9.056, 24.346], [7.003, 8.22, 18.48], [10.076, 6.575, 22.59], [9.892, 2.526, 18.853], [1.33, 3.809, 24.357], [1.327, 0.998, 24.407], [8.327, 1.002, 24.406], [9.37, 7.733, 15.757], [8.324, 6.254, 24.404], [6.584, 3.854, 22.397], [4.828, 1.0, 24.399], [3.507, 5.52, 19.148], [4.828, 2.441, 22.874], [6.585, 9.104, 22.391], [1.202, 1.682, 18.743], [1.327, 7.69, 22.872], [1.326, 6.252, 24.404], [8.328, 7.693, 22.872], [1.489, 6.396, 19.183], [7.249, 3.319, 18.509], [1.475, 0.968, 16.894], [2.668, 0.693, 14.007], [0.955, 7.684, 20.659], [10.078, 10.353, 23.978], [2.576, 9.509, 17.552], [8.346, 5.225, 20.69], [3.28, 6.681, 14.745], [3.079, 6.576, 22.59], [6.58, 10.356, 23.976], [10.08, 9.105, 22.39], [3.958, 0.48, 16.762], [6.716, 4.052, 20.345], [8.321, 7.926, 20.755], [1.327, 2.443, 22.881], [8.33, 2.445, 22.879], [3.077, 10.352, 23.976], [8.333, 3.81, 24.356], [8.532, 10.306, 19.949], [2.811, 7.943, 18.798], [3.076, 5.105, 23.981], [6.581, 1.327, 22.587], [8.318, 4.16, 13.782], [4.829, 6.252, 24.407], [8.331, 9.059, 24.348], [4.759, 7.334, 18.706], [3.077, 9.104, 22.389], [2.896, 3.581, 15.407], [4.844, 5.83, 16.732], [6.266, 4.418, 17.094], [8.41, 8.989, 17.052], [1.901, 3.62, 18.34], [7.629, 1.668, 15.806], [4.352, 8.305, 16.784], [1.079, 10.172, 19.149], [7.947, 7.761, 14.246], [0.75, 6.94, 15.513], [1.51, 8.648, 16.272], [8.919, 0.426, 17.116], [4.652, 3.283, 17.707], [7.528, 0.747, 14.424], [2.816, 1.68, 15.637], [7.9, 5.227, 16.272], [6.978, 8.765, 15.693], [3.155, 4.62, 17.077], [8.613, 6.54, 12.893], [9.071, 2.857, 15.862], [6.408, 5.683, 18.935], [6.04, 6.83, 14.283], [10.359, 5.152, 15.259], [0.923, 7.395, 13.622], [3.166, 1.664, 19.384], [6.646, 1.08, 17.344], [4.648, 7.627, 15.097]]}, "run_times": ["melt and quench of 2 cells with the learned potential PET-MAD, 64 runs (170 atoms): 3,435 to 5,877 s each on 4 vCPUs (AMD EPYC, Intel Xeon).", "r²SCAN relaxation, 128 runs (170 atoms): 149 to 1,060 s each on 16 vCPUs (AMD EPYC, Intel Xeon).", "HSE06 single point, 3 runs (170 atoms): 478 to 799 s each on 16 vCPUs (AMD EPYC, Intel Xeon)."]}